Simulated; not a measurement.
{"material": "amorphous Ti₃₀Si₂₄Zr₂₄Ge₂₂ oxide", "family": "optical oxide films and glasses", "design": {"base": "Ti", "second": "Si", "second_percent": 24, "third": "Zr", "third_percent": 24, "fourth": "Ge", "fourth_percent": 22}, "nominal_atomic_percent": {"Ge": 7.33, "O": 66.67, "Si": 8.0, "Ti": 10.0, "Zr": 8.0}, "method": "One cell of this glass, which learned potentials quenched from the melt and DFT then relaxed. One cell's values scatter about the glass's. Springs kept the hot anions from pairing. So fast a quench leaves more disorder than a real glass has, and the composition may really crystallise or unmix. VASP then calculated the cells in r²SCAN+rVV10 at one k-point, without spin. A cell counts as relaxed if no force is over 0.15 eV/Å. A learned potential proposes how the ions follow a strain or a field, and directions in which it slides are pinned. That can leave one cell's modulus a fifth too high. The moduli are Voigt's averages, an upper bound. Neighbours are counted within 1.32 times the cation's usual distance to its three nearest anions, and their means are over the cations. The mean bond length averages each kind of bond's median. The formation energy is from the elements' crystals and molecules, whose runs had their own cutoff and k-meshes, with no correction. The electrons' responses are plain r²SCAN's. The spectrum is of independent electrons on a finer mesh, with the empty bands raised by HSE06's shift. Tauc's line is fitted where α is 30,000 to 200,000 per cm, and no gap is given where it ends well below the cells' lowest transitions. The index is at 633 nm, from ε∞ in a finite field, with that spectrum's dispersion.", "check_against_measurements": {"summary": "Against measurements on dense films and bulk glasses of oxides and oxynitrides, this method's mean error, and its root-mean-square error in a change, were: density 1% low and 5% (45 cases); Young's modulus 18% low and 21% (29 cases); index 1% high and 3% (34 cases); dielectric constant κ 3% low and 37% (76 cases); Tauc gap 13% low and 23% (31 cases, and 1 with no value). Over amorphous materials of all sorts, they were 1% high and 2% for 50 bond lengths, and 1% high and 13% for 53 coordination numbers. No formation energy or thermal conductivity was compared.", "properties": {"density": {"bar": "met", "least_change_taken_as_resolved": "12%"}, "Young's modulus": {"bar": "missed, with an error in a change of 21% (23% among films), against a bar of 11% and 64% for predicting no change", "least_change_taken_as_resolved": "26%"}, "refractive index": {"bar": "missed, with an error in a change of 4.1% among films, against a bar of 3.5% and 19% for predicting no change", "least_change_taken_as_resolved": "7%"}, "dielectric constant κ": {"bar": "missed, with an error in a change of 37% (45% among films), against a bar of 15% and 90% for predicting no change", "least_change_taken_as_resolved": "57%"}, "Tauc gap": {"bar": "missed, with an error in a change of 23%, against a bar of 9% and 39% for predicting no change", "least_change_taken_as_resolved": "26%"}, "mean bond length": {"bar": "missed, with an error in a change of 2.7% among films, against a bar of 2% and 22% for predicting no change", "least_change_taken_as_resolved": "4%"}, "mean coordination number": {"bar": "missed, with an error in a change of 13% (15% among films), against a bar of 10% and 69% for predicting no change", "least_change_taken_as_resolved": "17%"}}}, "atoms_in_the_cell": {"Ge": 8, "O": 68, "Si": 8, "Ti": 10, "Zr": 8}, "density_g_per_cm3": 4.03, "youngs_modulus_gpa": 88.02, "mean_coordination": 4.971, "mean_bond_length_angstrom": 1.894, "formation_energy_ev_per_atom": -2.908, "static_dielectric_constant": 12.293, "refractive_index": 1.958, "tauc_gap_ev": 4.42, "bulk_modulus_gpa": 74.766, "shear_modulus_gpa": 33.756, "electronic_dielectric_constant": 3.701, "hse06_gap_between_levels_at_gamma_ev": 4.091, "failures": [], "structure_from_the_learned_potential": {"cubic_cell_side_angstrom": 10.888, "positions_angstrom": {"Ge": [[2.954, 3.798, 9.421], [0.551, 2.517, 7.687], [9.349, 1.383, 9.665], [8.601, 5.546, 10.63], [2.706, 9.899, 8.552], [9.963, 7.803, 1.351], [2.552, 1.389, 2.974], [3.867, 6.017, 7.503]], "O": [[6.947, 3.616, 6.3], [4.592, 2.186, 5.831], [10.513, 9.834, 6.34], [4.328, 4.745, 10.457], [10.231, 8.33, 4.152], [2.03, 7.601, 0.566], [10.609, 1.605, 10.873], [2.02, 10.881, 9.892], [2.586, 5.276, 8.498], [6.192, 5.965, 4.717], [6.04, 10.141, 2.653], [8.97, 4.996, 9.046], [3.912, 2.38, 2.569], [1.159, 2.704, 2.941], [3.489, 7.309, 6.395], [0.18, 7.21, 6.429], [2.017, 8.714, 2.808], [1.824, 0.553, 1.582], [4.588, 4.644, 6.668], [0.004, 9.226, 1.006], [6.29, 1.237, 7.739], [10.527, 1.743, 5.302], [4.438, 8.381, 3.73], [4.033, 2.701, 8.595], [7.855, 2.083, 10.145], [3.603, 10.823, 7.329], [9.16, 3.36, 3.281], [1.361, 8.867, 8.124], [9.54, 8.347, 8.233], [3.975, 9.05, 9.352], [1.799, 4.869, 1.59], [1.172, 0.892, 7.341], [5.726, 10.736, 5.455], [6.365, 4.145, 8.687], [6.792, 2.746, 3.941], [1.34, 2.9, 9.226], [3.756, 0.035, 3.592], [0.335, 4.745, 4.253], [7.539, 8.166, 4.616], [2.808, 2.86, 0.137], [5.12, 6.465, 8.689], [9.454, 7.039, 10.773], [1.34, 3.585, 6.587], [9.193, 4.318, 0.881], [5.777, 7.89, 1.104], [8.975, 6.039, 4.689], [5.913, 0.352, 10.807], [7.542, 5.764, 2.3], [6.003, 3.035, 0.744], [2.234, 9.791, 5.386], [7.882, 1.063, 5.628], [9.41, 4.19, 6.541], [5.446, 4.551, 2.766], [7.596, 9.878, 7.271], [7.604, 6.434, 6.864], [3.874, 9.697, 1.25], [9.773, 2.213, 8.167], [3.176, 4.187, 4.367], [7.204, 8.835, 9.613], [2.219, 1.441, 4.791], [6.83, 5.709, 10.686], [8.524, 8.313, 2.193], [1.799, 6.812, 4.228], [8.699, 10.426, 3.74], [7.589, 1.441, 1.779], [9.174, 10.593, 9.354], [3.827, 6.211, 2.16], [10.825, 6.488, 2.273]], "Si": [[8.348, 9.381, 8.643], [7.582, 6.649, 5.259], [6.744, 1.628, 0.371], [6.87, 0.243, 6.604], [10.858, 8.565, 7.314], [5.674, 5.276, 9.654], [4.495, 9.72, 2.744], [8.761, 8.832, 3.714]], "Ti": [[2.856, 8.155, 4.841], [1.866, 9.337, 1.179], [0.664, 0.283, 5.73], [1.52, 1.463, 10.785], [3.879, 0.449, 5.636], [8.026, 4.779, 7.518], [5.455, 2.849, 7.53], [1.604, 3.461, 4.778], [10.741, 6.662, 4.727], [2.055, 6.714, 2.129]], "Zr": [[10.786, 4.267, 2.322], [3.789, 4.121, 1.579], [7.38, 3.79, 2.178], [7.075, 0.618, 3.585], [5.215, 3.996, 4.802], [5.834, 6.713, 2.632], [5.509, 9.28, 10.605], [8.759, 2.876, 5.225]]}}, "structure_relaxed_by_dft": {"cubic_cell_side_angstrom": 10.852, "positions_angstrom": {"Ge": [[2.907, 3.784, 9.382], [0.519, 2.469, 7.638], [9.289, 1.368, 9.66], [8.563, 5.548, 10.616], [2.659, 9.881, 8.489], [9.914, 7.792, 1.367], [2.548, 1.374, 2.972], [3.836, 6.027, 7.491]], "O": [[6.958, 3.64, 6.284], [4.614, 2.206, 5.801], [10.444, 9.766, 6.296], [4.288, 4.742, 10.416], [10.25, 8.271, 4.103], [2.038, 7.569, 0.536], [10.545, 1.626, 0.02], [1.965, 10.835, 9.849], [2.539, 5.274, 8.463], [6.173, 6.007, 4.712], [6.064, 10.108, 2.663], [8.963, 4.972, 9.047], [3.926, 2.351, 2.565], [1.156, 2.661, 2.94], [3.445, 7.306, 6.371], [0.162, 7.138, 6.407], [2.031, 8.657, 2.798], [1.818, 0.531, 1.582], [4.591, 4.66, 6.654], [0.01, 9.211, 1.032], [6.289, 1.262, 7.708], [10.527, 1.782, 5.311], [4.453, 8.334, 3.716], [4.01, 2.705, 8.551], [7.786, 2.095, 10.086], [3.585, 10.806, 7.281], [9.137, 3.308, 3.236], [1.334, 8.817, 8.084], [9.499, 8.297, 8.22], [3.912, 9.008, 9.295], [1.8, 4.826, 1.583], [1.145, 0.828, 7.309], [5.749, 10.712, 5.431], [6.345, 4.163, 8.673], [6.775, 2.759, 3.925], [1.308, 2.866, 9.183], [3.758, 0.017, 3.609], [0.306, 4.689, 4.232], [7.591, 8.196, 4.679], [2.772, 2.841, 0.141], [5.091, 6.488, 8.677], [9.393, 7.057, 10.739], [1.375, 3.533, 6.57], [9.157, 4.284, 0.863], [5.744, 7.872, 1.088], [8.931, 5.987, 4.686], [5.836, 0.357, 10.742], [7.553, 5.758, 2.306], [5.93, 3.037, 0.737], [2.159, 9.724, 5.346], [7.895, 1.097, 5.609], [9.443, 4.183, 6.567], [5.446, 4.557, 2.754], [7.61, 9.868, 7.256], [7.598, 6.438, 6.879], [3.869, 9.682, 1.259], [9.707, 2.143, 8.127], [3.175, 4.177, 4.336], [7.139, 8.764, 9.559], [2.233, 1.43, 4.795], [6.789, 5.694, 10.685], [8.474, 8.314, 2.212], [1.792, 6.743, 4.193], [8.757, 10.435, 3.728], [7.544, 1.442, 1.737], [9.118, 10.525, 9.411], [3.811, 6.181, 2.141], [10.779, 6.439, 2.239]], "Si": [[8.314, 9.333, 8.637], [7.569, 6.662, 5.271], [6.671, 1.632, 0.341], [6.89, 0.268, 6.583], [10.8, 8.503, 7.283], [5.638, 5.289, 9.635], [4.517, 9.682, 2.746], [8.781, 8.835, 3.726]], "Ti": [[2.826, 8.125, 4.798], [1.874, 9.287, 1.163], [0.637, 0.241, 5.687], [1.494, 1.443, 10.771], [3.921, 0.497, 5.613], [8.034, 4.783, 7.512], [5.458, 2.879, 7.525], [1.608, 3.441, 4.766], [10.715, 6.594, 4.704], [2.047, 6.671, 2.107]], "Zr": [[10.748, 4.22, 2.277], [3.8, 4.084, 1.562], [7.359, 3.78, 2.151], [7.109, 0.637, 3.563], [5.214, 4.021, 4.782], [5.817, 6.699, 2.616], [5.454, 9.238, 10.539], [8.771, 2.915, 5.208]]}}, "run_times": ["melt and quench on the learned potential PET-MAD-S 1.6 (with VASP's single points, to correct its pressure), 6 runs (99 to 102 atoms): 7,425 to 14,618 s each on 4 vCPUs (AMD EPYC).", "r²SCAN+rVV10 relaxation in VASP, 6 runs (99 to 102 atoms): 969 to 3,484 s each on 16 vCPUs (AMD EPYC, Intel Xeon).", "r²SCAN response to a field in VASP, 4 runs (99 to 102 atoms): 1,648 to 2,562 s each on 16 vCPUs (AMD EPYC).", "r²SCAN+rVV10 force constants in VASP, 4 runs (99 to 102 atoms): 940 to 1,329 s each on 16 vCPUs (AMD EPYC, Intel Xeon).", "r²SCAN+rVV10 elastic constants in VASP, 6 runs (99 to 102 atoms): 2,009 to 2,480 s each on 16 vCPUs (AMD EPYC).", "HSE06 levels in VASP, 4 runs (99 to 102 atoms): 210 to 455 s each on 16 vCPUs (AMD EPYC, Intel Xeon).", "r²SCAN optical spectrum in VASP, 4 runs (99 to 102 atoms): 835 to 1,113 s each on 16 vCPUs (AMD EPYC).", "r²SCAN response to a field in VASP (again, by damped steps, as the Born charges had missed their sum rule) (99 atoms): 1,720 s on 16 vCPUs (Intel Xeon)."]}